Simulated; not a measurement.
{"formula": "GaC3H7S2", "space_group": "P-1", "property": "band gap", "method": {"name": "HSE06, without phonons or spin–orbit coupling, but for the values that name the coupling", "program": "dft", "known_error": "In our tests on crystals of molecules or rare-gas atoms, HSE06's gap was 2 to 4.6 eV narrower than our G₀W₀'s and 3.8 narrower than one measured band gap, though 0.3 above one edge of absorption."}, "notes": ["HSE06's band edges were sought on its k-mesh, at points where the ground state's bands lie at or near their edges, and where its own levels pointed to a narrower gap. So a place that symmetry doesn't fix is usually taken from those bands, and is only rough.", "Coordinates of k are in the reciprocal axes of the conventional cell."], "structure": {"cell": {"a": 6.476, "b": 6.624, "c": 7.07, "alpha": 73.87, "beta": 81.18, "gamma": 84.93}, "sites": [["Ga", "2i", 0.1429, 0.2836, 0.0187], ["C", "2i", 0.2071, 0.0657, 0.2528], ["C", "2i", 0.2284, 0.5686, 0.6011], ["C", "2i", 0.3262, 0.6926, 0.7122], ["H", "2i", 0.0627, 0.6141, 0.5953], ["H", "2i", 0.0925, 0.9447, 0.2885], ["H", "2i", 0.2009, 0.1305, 0.3797], ["H", "2i", 0.3071, 0.6053, 0.4479], ["H", "2i", 0.2996, 0.8615, 0.6483], ["H", "2i", 0.3628, -0.0061, 0.2237], ["H", "2i", 0.4944, 0.6569, 0.7052], ["S", "2i", 0.226, 0.6373, 0.978], ["S", "2i", 0.2611, 0.284, 0.7044]], "relaxed_in": "r²SCAN+rVV10", "starting_structure": "a measured one from the Crystallography Open Database"}, "values": {"band_gap_eV": 4.57, "gap_type": "indirect", "valence_top_at": "near k = (−0.11, 0.29, 0.01)", "conduction_bottom_at": "zone-boundary point k = (0, 0.5, 0.5)", "least_direct_gap_eV": 4.68, "least_direct_gap_at": "zone-boundary point k = (0, 0.5, 0.5)", "band_gap_with_spin_orbit_eV": 4.57}, "ground_state": {"method": "r²SCAN+rVV10", "program": "dft", "energy_above_hull_meV_per_atom": 113, "band_gap_eV": 3.68, "magnetic_order": "none"}, "notes_on_the_results": {"notes": ["Spin–orbit coupling doesn't change the gap in r²SCAN on this structure, and so is taken not to change HSE06's."]}, "run_times": {"this_property": ["HSE06 single point with band energies (26 atoms, 18 k-points, bands at 7 k-points): 14 s on 16 vCPUs (AMD EPYC).", "r²SCAN single point (26 atoms, 36 k-points): 12 s on 4 vCPUs (AMD EPYC).", "r²SCAN single point (26 atoms, 144 k-points): 9 s on 16 vCPUs (AMD EPYC).", "r²SCAN single point with band energies, 3 runs (26 atoms, 36 k-points): from 6 s (bands at 15 k-points) to 9 s (bands at 60 k-points) on 16 vCPUs (AMD EPYC), summing to 23 s.", "r²SCAN+SOC single point with band energies (26 atoms, 36 k-points, with a search for the band edges over many further k-points): 15 s on 16 vCPUs (AMD EPYC).", "Together these used 17 vCPU-minutes.", "Of these, the runs added for a study of the band edges with spin–orbit coupling (methods run: r²SCAN, r²SCAN+SOC) used 13 vCPU-minutes.", "A calculation may also rest on runs that weren't added for it."]}}